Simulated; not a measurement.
{"formula": "Ca2LaTaO6", "space_group": "Pc", "property": "elastic stiffness", "method": {"name": "r²SCAN, from the stresses under strains of about 1% with the atoms relaxed, at 0 K", "program": "dft", "known_error": "In our tests of r²SCAN on semiconductors and insulators without moments, the bulk modulus was typically 6% from the measured one (167 crystals), and the shear modulus 4%, mostly too high (57)."}, "notes": ["The constants are the independent ones, in Voigt's notation, with x along a and y in the plane of a and b.", "The first three moduli are a polycrystal's, as Hill's means of Reuss's and Voigt's bounds, and they give the sound speeds and the Debye temperature. The hydrostatic bulk modulus is a single crystal's, in the limit of zero pressure. The minimum conductivity is Cahill's estimate of what vibrations alone would carry in the same solid fully disordered, at high temperature, and isn't the crystal's.", "An elastically stable crystal can still have unstable vibrations.", "The values leave out spin–orbit coupling.", "The remaining notes are on the crystal's structure and ground state.", "In a wide-gap oxide of Ti, V, Nb, Ta, Mo or W, the gap in r²SCAN is typically 0 to 15% below the measured edge of absorption, by our tests."], "values": {"bulk_modulus_GPa": 140, "shear_modulus_GPa": 67.5, "young_modulus_GPa": 174, "poisson_ratio": 0.29, "elastically_stable": true, "elastic_constants_GPa": {"C11": 234, "C12": 112, "C13": 90.6, "C22": 236, "C23": 86.3, "C33": 217, "C44": 75.3, "C55": 65.0, "C66": 70.1, "C15": 0.1, "C25": -16.1, "C35": 16.4, "C46": -5.3}, "density_g_per_cm3": 6.04, "hydrostatic_bulk_modulus_GPa": 140, "bulk_modulus_bounds_GPa": [140, 141], "shear_modulus_bounds_GPa": [66.3, 68.6], "universal_anisotropy_index": 0.18, "bulk_over_shear_modulus": 2.08, "young_moduli_along_x_y_z_GPa": [167, 166, 165], "linear_compressibilities_along_x_y_z_per_TPa": [2.13, 2.16, 2.88], "longitudinal_sound_speed_km_per_s": 6.17, "transverse_sound_speed_km_per_s": 3.34, "mean_sound_speed_km_per_s": 3.73, "debye_temperature_K": 465, "minimum_lattice_thermal_conductivity_W_per_m_K": 1.3}, "structure": {"cell": {"a": 5.661, "b": 5.901, "c": 9.926, "beta": 124.64}, "sites": [["Ca", "2a", 0, 0.1954, 0], ["Ca", "2a", 0.2287, 0.2478, 0.7458], ["La", "2a", 0.4611, 0.3029, 0.4909], ["Ta", "2a", 0.7268, 0.2476, 0.2435], ["O", "2a", 0.0669, 0.068, 0.2984], ["O", "2a", 0.3899, 0.4278, 0.1931], ["O", "2a", 0.4829, 0.0307, 0.6759], ["O", "2a", 0.6167, 0.2979, 0.0162], ["O", "2a", 0.8459, 0.1951, 0.4742], ["O", "2a", 0.9691, 0.4708, 0.8132]], "relaxed_in": "r²SCAN", "starting_structure": "a calculated one from the Materials Project"}, "ground_state": {"method": "r²SCAN", "program": "dft", "energy_above_hull_meV_per_atom": 0, "magnetic_order": "none"}, "run_times": {"this_property": ["r²SCAN relaxation in a fixed cell for the elastic constants, 9 runs (20 atoms, 72 k-points): from 53 s (3 steps) to 6.1 min (5 steps) on 4 vCPUs, summing to 21 min."]}}